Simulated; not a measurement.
{"formula": "Cu2Ag5Au4", "space_group": "P2/m", "property": "Mössbauer parameters", "of": {"nucleus": "197Au"}, "method": {"name": "r²SCAN", "program": "dft", "known_error": "Those of linear gold(I) were 11 to 38% too small, and those of square-planar gold(III) up to 1.9 mm/s off, most of all where the measured one is near zero."}, "notes": ["Spin–orbit coupling is left out, which can move the gradients at and beside Au. In our tests it moved some heavy elements' by next to nothing, and Bi's in Bi₂Se₃ by over half."], "values": {"sites": {"Au1": {"isomer_shift_mm_per_s": null, "quadrupole_splitting_mm_per_s": -1.4, "Vzz_1e21_V_per_m2": -12.9, "asymmetry": 0.41, "Vzz_axis": "along b (towards a neighbouring Au)"}, "Au2": {"isomer_shift_mm_per_s": null, "quadrupole_splitting_mm_per_s": -1.56, "Vzz_1e21_V_per_m2": -13.9, "asymmetry": 0.61, "Vzz_axis": "along b (towards a neighbouring Au)"}}}, "structure": {"cell": {"a": 7.252, "b": 2.86, "c": 8.9, "beta": 94.52}, "sites": [["Cu", "2m", 0.4274, 0, 0.369], ["Ag", "1a", 0, 0, 0], ["Ag", "2m", 0.0482, 0, 0.3253], ["Ag", "2m", 0.3357, 0, 0.8559], ["Au", "2n", 0.2613, 0.5, 0.5738], ["Au", "2n", 0.3058, 0.5, 0.1348]], "relaxed_in": "r²SCAN", "starting_structure": "a calculated one from the Alexandria database"}, "ground_state": {"method": "r²SCAN", "program": "dft", "energy_above_hull_meV_per_atom": 37, "magnetic_order": "none"}, "notes_on_the_results": {"notes": ["The parameters are for atoms at rest. Velocities are for the γ ray of 77.3 keV. The splitting has the sign of eQVzz, for the ground level's tabulated quadrupole moment Q of +547 mb (Stone, IAEA, INDC(NDS)-0833, 2021). A site's number counts its element's sites in the structure's order.", "At Au1 the isomer shift comes out as +1.58 mm/s.", "At Au2 the isomer shift comes out as +1.65 mm/s.", "By Löwdin's projections in the DFT code, Au1's d orbitals hold 9.78 electrons, and dxy + dx²−y² − (dxz + dyz)/2 − dz² is +0.03, with z along the axis of Vzz; Au2's d orbitals hold 9.78 electrons, and dxy + dx²−y² − (dxz + dyz)/2 − dz² is +0.03, with z along the axis of Vzz. These counts move charge from anions to cations, so they compare only between sites with like neighbours, and to about 0.03 electron. A positive imbalance makes Vzz more positive, but uneven p orbitals, which aren't counted, often outweigh it.", "The isomer shift is against a source in Pt, from the density at the nucleus by a straight line that is fitted to the measured shifts of 12 sites. It misses those by nearly a fifth of their range, so the shift isn't given as a value."]}, "run_times": {"this_property": ["r²SCAN single point with electric field gradients (11 atoms, 990 k-points): 36 s on 16 vCPUs (Intel Xeon).", "r²SCAN single point with electric field gradients on a coarser k-mesh as a check (11 atoms, 480 k-points): 2.0 min on 4 vCPUs (Intel Xeon).", "r²SCAN single point (11 atoms, 480 k-points): 22 s on 16 vCPUs (AMD EPYC).", "Together these used 23 vCPU-minutes."]}}